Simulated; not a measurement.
{"formula": "Na4Pu3SbS8", "space_group": "R-3m", "property": "effective masses", "method": {"name": "r²SCAN without spin–orbit coupling or phonons, as the bare bands' conductivity masses, averaged over each edge's carriers at 300 K", "program": "The DFT code and BoltzTraP2 26.3.1"}, "notes": ["A carrier's mass is the harmonic mean over directions.", "The distance to the next band is the least at one k-point, among the states within 0.1 eV of the edge.", "A density-of-states mass is that of one band with both spins which would hold as many carriers.", "The moments are held in their order, which a real crystal may have lost at 300 K. Another order, even of nearly the same energy, can halve or double a heavy mass.", "Values are capped at 50 mₑ. A heavier mass is only rough, and the interpolation's noise can make it far too light.", "The calculated cell is nearly 4 copies of a smaller one. That folds the bands, so the next band can be the same one, brought from another wavevector.", "In reality an actinide's 5f bands are much changed by spin–orbit coupling and by correlation, which are left out, so the figures for any edge that is made of them are only a rough guide.", "The remaining notes are on the crystal's structure and ground state.", "A partly filled 5f shell has several states in r²SCAN, and a calculation can end in one that is up to 0.1 eV per atom above the lowest, with another gap and another ranking of the magnetic orders.", "r²SCAN puts the filled 5f levels of plutonium too high and the empty ones too low, so the real gap may be much wider than r²SCAN's.", "With spin–orbit coupling a gap in r²SCAN is usually too narrow, so it needn't be nearer the real one than the gap without.", "r²SCAN can choose the wrong magnetic order, or give one to a crystal that really has none."], "caution": "Some of these results are doubtful; see the notes after them.", "structure": {"cell": {"a": 8.137, "c": 19.764}, "sites": [["Na", "3a", 0, 0, 0], ["Na", "9e", 0.5, 0, 0], ["Pu", "9d", 0.5, 0, 0.5], ["Sb", "3b", 0, 0, 0.5], ["S", "6c", 0, 0, 0.244], ["S", "18h", 0.1652, 0.8348, 0.5767]], "relaxed_in": "r²SCAN", "starting_structure": "a calculated one from the Alexandria database"}, "values": {"electron_mass_mₑ": 10, "electron_masses_by_direction_mₑ": {"in the ab plane": 7.2, "along c": 47}, "electron_density_of_states_mass_mₑ": 16, "effective_density_of_conduction_states_at_300_K_per_cm3": 1.5e+21, "distance_to_the_next_conduction_band_of_its_spin_eV": 0.0, "distance_to_the_conduction_bottom_of_the_other_spin_eV": 0.5, "hole_mass_mₑ": "over 50", "hole_masses_by_direction_mₑ": {"in the ab plane": "over 50", "along c": "over 50"}, "hole_density_of_states_mass_mₑ": 22, "effective_density_of_valence_states_at_300_K_per_cm3": 2.6e+21, "distance_to_the_next_valence_band_of_its_spin_eV": 0.0, "distance_to_the_valence_top_of_the_other_spin_eV": 0.86}, "ground_state": {"method": "r²SCAN", "program": "dft", "energy_above_hull_meV_per_atom": 7, "magnetic_order": "ferromagnetic", "kind_of_order_is_decided_in_this_method": false}, "notes_on_the_results": {"notes": ["Holes: 63 mₑ in the ab plane and 650 along c, with a harmonic mean of 90. Their density-of-states mass, that of one band with both spins which would hold as many carriers as all their valleys do, is 22.1 mₑ. At the edge's own wavevector, the next band of its spin lies 0.08 eV lower. Among the states within 0.1 eV of the edge, that vertical distance falls to zero. The other spin's edge lies about 0.86 eV lower.", "The gap of these bands, 0.86 eV, is well under HSE06's, 2.28, so their edges may be other states than the real ones, or have other shapes.", "The remaining notes are on the crystal's structure and ground state.", "The ground state's moments on plutonium are the spins alone, without the orbital moments that spin–orbit coupling brings. The real moments on plutonium, and their order, may be quite different, or they may vanish.", "The magnetic order is undecided, since the lowest states are too close to rank with confidence."], "on_the_method": {"known_error": "We have no test on magnets or on bands as narrow as its electrons' and holes', whose masses depend strongly on the functional, and whose real carriers often hop as small polarons."}}, "run_times": {"this_property": ["r²SCAN single point with band energies, 6 runs (16 atoms, 128 k-points, spin-polarised): from 33 s (bands at 1 k-point) to 3.7 min (bands at 320 k-points) on 16 vCPUs (Intel Xeon), summing to 9.7 min.", "BoltzTraP2, band interpolation and Boltzmann transport (16 atoms, 15 bands, 374 irreducible k-points): 9 s on 4 vCPUs (AMD EPYC).", "Together these used 2.6 vCPU-hours."]}}